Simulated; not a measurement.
{"formula": "Ta6Mn5Fe", "space_group": "Immm", "property": "magnetic moments under pressure", "method": {"name": "r²SCAN, from cells of slightly less and more volume with the shape and atoms relaxed, at 0 K", "program": "dft", "known_error": "In our tests of r²SCAN on three strongly magnetic metals, the net moment's fall with pressure was within 12% of the measured one in two of them, but three times too small in YFe₂, and in 29 crystals whose d ln m/d ln V was 1 or more, another meta-GGA found no magnetic order in half, and typically differed by a factor of two in the rest."}, "notes": ["The values leave out spin–orbit coupling.", "The remaining notes are on the crystal's structure and ground state.", "r²SCAN puts the magnetic metals Cr, Fe and Co too low in energy beside many of their compounds, so one that has been made can seem unstable, most of all where that element is among its competing phases.", "r²SCAN can give a metal moments that are too large, or that the real one lacks, and can choose the wrong order."], "structure": {"cell": {"a": 4.308, "b": 6.095, "c": 12.916}, "sites": [["Ta", "4g", 0, 0.2486, 0], ["Ta", "8l", 0, 0.2505, 0.333], ["Mn", "2b", 0, 0.5, 0.5], ["Mn", "4i", 0, 0, 0.1666], ["Mn", "4j", 0.5, 0, 0.3337], ["Fe", "2c", 0.5, 0.5, 0]], "relaxed_in": "r²SCAN", "starting_structure": "a calculated one from the Alexandria database"}, "values": {"log_moment_slope_with_log_volume": 3.45, "hydrostatic_bulk_modulus_GPa": 246}, "ground_state": {"method": "r²SCAN", "program": "dft", "energy_above_hull_meV_per_atom": 21, "magnetic_order": "antiferromagnetic"}, "notes_on_the_results": {"notes": ["With 2% less and more volume (steps of 0.02 in ln V), and the shape and atoms relaxed, in the same magnetic order, the pressure changes by +5.11 and −4.74 GPa, which is a bulk modulus of 246 GPa. Each 1% of volume changes a by 0.34%, b by 0.33% and c by 0.33%.", "The integral of the spin density's size, which is 0.17 μB per atom, changes by −7.45% when squeezed and by +6.36% when stretched, so d ln m/d ln V is 3.45."]}, "run_times": {"this_property": ["r²SCAN relaxation in a fixed cell, 7 runs (24 atoms, 288 k-points, spin-polarised): from 3.5 min to 8.7 min (both of those: 3 steps) on 16 vCPUs (Intel Xeon), summing to 39 min."]}}